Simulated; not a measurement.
{"material": "amorphous SiO₂/largely crystalline HfO₂ with an oxide layer of 75% Sc and 25% Ga", "family": "dipole layers between amorphous silica and largely crystalline hafnia", "design": {"dopant": "Ga", "codopant": "Sc", "share": 75}, "added_cations_1e14_per_cm2": {"Ga": 1.81, "Sc": 5.44}, "method": "Learned potentials made this structure. NEP89 quenched the two films, and PET-MAD relaxed them, and then, with every mass set to 25 u, melted the middle of the stack at 5000 K, held it at 3200 K for 4.5 ps, cooled it to 1400 K in 9 ps and then to 100 K, and relaxed it. r²SCAN at 500 eV (PAW, Γ point, dipole correction) then relaxed it for up to 12 steps, towards 0.12 eV/Å. Atoms tagged 0 stayed where the potentials put them, and those tagged 2 moved as one body. The undoped stacks' and crystalline oxides' values were calculated beforehand in the DFT code, with the same PAW files. A threshold shift is the vacuum step of a blank, which is the same stack with a layer of HfO₂, less this stack's.", "check_against_measurements": "This method missed its check: for six elements, differences between mean shifts were 0.32 V off, where 0.25 was allowed and predicting no change gives 0.44. That supports a large change's direction, and not its size. The other quantities are unchecked. No measured shift was compared for Ga. Measured with Sc alone, in other stacks: −0.05 V for a whole film of its oxide, with fixed charge taken out (Adachi et al., ECS Transactions 11(4), 157, 2007).", "limits": "There is no silicon channel, gate metal or fixed charge, and the layer was put at the interface by hand. The potentials have no explicit long-range electrostatics. PET-MAD's energies favour large dipoles more than r²SCAN's do, so it probably exaggerates differences between layers. The slab's free faces can set its gap. The melt's height is fixed by an assumed volume for each oxide, which the added thickness mostly repeats.", "note": "This is one small glass. Its step scatters from glass to glass by 0.6 to 1.2 V, depending on the layer, so only the mean of many is a prediction. A state's shares are as the DFT code divides it among the atoms, and another division would give other shares.", "zero_of_the_shifts": "The blank only adds HfO₂ to HfO₂, which should shift nothing, yet its vacuum step lies 0.26 ± 0.05 V from that of the stack with no layer, for an unknown cause. So the zero of these shifts is unsure by about that much, and those from the blank were mostly more negative than the measured ones. This layer's mean shift is negative from the blank and positive from the stack with no layer, so the calculation doesn't show which way it moves a threshold.", "threshold_shift_of_all_cells_V": {"mean": -0.206, "standard_error": 0.065, "cells": 125, "mean_from_the_stack_with_no_layer": 0.062}, "r2SCAN": {"vacuum_step_hafnia_less_silica_eV": -1.155, "slab_gap_eV": 4.484, "highest_filled_state_shares": {"O": 0.95, "Si": 0.0, "Hf": 0.04, "Ga": 0.0, "Sc": 0.01}, "lowest_empty_state_shares": {"O": 0.35, "Si": 0.0, "Hf": 0.47, "Ga": 0.0, "Sc": 0.17}, "threshold_shift_V": -0.134, "largest_force_left_eV_per_angstrom": 0.119, "dopants": {"Ga": {"effective_coordination_number": 4.43, "oxygen_bond_angstrom": 1.887, "share_of_its_oxygens_on_Si": 0.43, "share_of_its_oxygens_on_Hf": 0.43}, "Sc": {"effective_coordination_number": 4.4, "oxygen_bond_angstrom": 2.043, "share_of_its_oxygens_on_Si": 0.22, "share_of_its_oxygens_on_Hf": 0.7}}, "Si_O_Si_bridges": 44, "oxygens_on_one_Si": 8, "O_O_bonds": 0}, "structure_from_the_learned_potentials": {"cell_angstrom": [10.5, 10.5, 28.0], "elements": "O O O Si O Si Si Si Si O O O Si O O Si O O Si O Si O O Si O Si O Si O Si O O O O O Si O O Si O Si O O O O O O Si O O O O O O O Si O Si Si Si Si O Si O O O O O Si O O O O Hf O Hf Hf O O O O O O O O O Hf Hf O O O Hf O Hf O O O O Hf O Hf O O O Hf O Hf Hf O O O O Hf Hf Hf O Hf Hf O Hf O O O Hf Hf Hf O O O Hf O Hf O O O O O O O O Hf O O O O O Ga O O Sc O O Ga O O O Sc O O O Sc Sc Sc Sc", "tags": "10100111100101111100001100001000111111010101001000010001111010110101010022122122122221112121112222212211211121221221111211112212122111212111122211111111111111111111", "positions_angstrom": [[3.071, 5.259, 9.924], [8.64, 5.703, 7.412], [2.288, 9.792, 8.979], [5.654, 4.928, 6.603], [6.681, 10.021, 8.712], [5.96, 0.954, 8.978], [0.7, 3.76, 11.875], [3.655, 6.393, 10.935], [1.715, 4.86, 9.146], [6.353, 4.644, 8.049], [8.553, 8.902, 7.294], [0.894, 2.182, 12.136], [1.719, 0.686, 8.393], [8.404, 0.8, 11.909], [5.752, 4.272, 13.974], [9.269, 9.991, 11.504], [4.573, 1.075, 9.825], [0.365, 10.227, 11.737], [2.967, 1.622, 5.824], [2.766, 3.223, 5.513], [8.082, 9.222, 8.792], [2.188, 3.916, 7.882], [7.374, 7.815, 9.374], [1.413, 0.901, 11.312], [8.873, 7.211, 5.265], [7.969, 4.474, 8.259], [9.904, 9.843, 5.253], [2.728, 4.519, 6.467], [9.633, 4.085, 12.24], [0.227, 0.651, 5.794], [0.451, 7.987, 6.635], [4.494, 1.259, 5.331], [7.294, 3.142, 11.968], [9.141, 9.713, 9.902], [8.345, 4.493, 9.842], [3.16, 8.455, 9.118], [1.297, 1.422, 9.762], [5.238, 6.514, 10.553], [8.563, 2.838, 5.871], [3.872, 2.906, 11.873], [8.208, 5.837, 5.842], [7.037, 1.74, 9.897], [2.876, 1.287, 7.418], [5.692, 1.045, 12.139], [8.455, 3.114, 7.485], [5.592, 3.574, 5.737], [1.437, 4.433, 13.146], [9.53, 8.482, 6.081], [0.432, 0.506, 7.41], [6.58, 5.996, 5.794], [1.726, 0.815, 5.132], [2.778, 7.712, 10.522], [4.114, 5.325, 6.728], [0.811, 6.047, 8.421], [7.326, 1.817, 5.456], [7.004, 5.278, 13.76], [6.279, 8.706, 11.58], [4.249, 1.42, 11.407], [5.955, 7.942, 10.196], [1.43, 6.865, 7.169], [7.083, 1.626, 11.516], [1.761, 5.754, 6.018], [8.218, 4.347, 11.443], [0.834, 4.172, 10.32], [8.563, 4.352, 5.186], [3.5, 6.092, 12.51], [5.712, 1.647, 7.57], [4.763, 8.636, 9.247], [5.797, 2.002, 5.999], [8.838, 8.939, 12.675], [2.737, 7.598, 7.799], [9.898, 2.016, 5.49], [8.222, 3.137, 21.054], [9.696, 10.136, 22.439], [4.321, 9.96, 17.077], [9.698, 3.136, 22.439], [1.859, 8.386, 21.336], [6.942, 8.418, 19.128], [0.492, 4.884, 22.807], [2.972, 6.636, 21.051], [9.575, 4.809, 19.016], [5.693, 6.638, 20.858], [8.551, 1.387, 22.868], [3.3, 4.886, 22.866], [8.22, 6.639, 21.055], [4.376, 8.475, 19.066], [2.996, 1.317, 17.425], [2.59, 4.795, 17.105], [0.491, 8.387, 22.81], [3.526, 4.65, 15.285], [5.692, 10.136, 20.858], [5.637, 10.142, 18.744], [4.08, 1.664, 15.676], [0.143, 6.668, 18.676], [0.445, 3.135, 20.851], [5.74, 1.386, 22.814], [2.974, 3.136, 21.051], [8.551, 8.388, 22.868], [4.446, 3.135, 22.441], [3.862, 6.244, 17.948], [7.109, 1.387, 21.343], [3.299, 1.387, 22.864], [1.794, 10.125, 17.276], [1.603, 8.329, 19.199], [7.111, 4.887, 21.341], [5.693, 9.152, 14.36], [5.549, 6.809, 18.767], [0.252, 10.217, 18.616], [0.443, 10.135, 20.852], [6.611, 4.97, 19.112], [0.443, 6.637, 20.852], [8.552, 4.889, 22.867], [8.448, 1.508, 16.548], [7.107, 8.388, 21.344], [1.861, 4.885, 21.336], [1.585, 1.385, 19.216], [10.012, 3.794, 14.843], [2.954, 8.307, 17.603], [9.039, 6.615, 17.286], [4.443, 10.136, 22.442], [1.506, 6.822, 17.103], [0.887, 4.944, 15.66], [1.602, 4.856, 19.046], [5.7, 2.975, 18.824], [1.86, 1.387, 21.335], [9.696, 6.637, 22.439], [9.626, 8.527, 18.728], [5.74, 4.886, 22.812], [4.223, 3.535, 17.581], [4.444, 6.635, 22.442], [5.695, 3.135, 20.857], [8.162, 8.485, 17.19], [8.212, 8.482, 15.139], [3.506, 7.62, 15.621], [3.298, 8.386, 22.864], [9.589, 1.425, 18.446], [0.491, 1.387, 22.807], [6.855, 1.357, 19.265], [1.672, 2.894, 17.178], [9.453, 3.426, 16.824], [0.273, 3.108, 18.688], [2.971, 10.137, 21.052], [8.22, 10.137, 21.055], [5.739, 8.386, 22.817], [4.376, 1.318, 18.871], [0.679, 8.097, 14.524], [5.304, 7.585, 15.323], [9.532, 10.1, 16.652], [9.641, 1.804, 14.931], [8.198, 4.851, 17.606], [6.301, 7.254, 16.882], [6.41, 6.775, 14.043], [7.051, 8.452, 13.241], [2.929, 0.49, 11.724], [6.882, 3.211, 17.2], [7.566, 5.586, 12.243], [5.538, 0.201, 15.542], [6.81, 1.67, 15.272], [6.94, 10.276, 17.12], [8.255, 4.8, 14.72], [1.816, 6.659, 14.858], [3.621, 4.298, 13.273], [5.343, 3.235, 15.706], [9.828, 9.413, 14.617]]}, "structure_after_r2SCAN": {"cell_angstrom": [10.5, 10.5, 28.0], "elements": "O O O Si O Si Si Si Si O O O Si O O Si O O Si O Si O O Si O Si O Si O Si O O O O O Si O O Si O Si O O O O O O Si O O O O O O O Si O Si Si Si Si O Si O O O O O Si O O O O Hf O Hf Hf O O O O O O O O O Hf Hf O O O Hf O Hf O O O O Hf O Hf O O O Hf O Hf Hf O O O O Hf Hf Hf O Hf Hf O Hf O O O Hf Hf Hf O O O Hf O Hf O O O O O O O O Hf O O O O O Ga O O Sc O O Ga O O O Sc O O O Sc Sc Sc Sc", "tags": "10100111100101111100001100001000111111010101001000010001111010110101010022122122122221112121112222212211211121221221111211112212122111212111122211111111111111111111", "positions_angstrom": [[2.981, 5.325, 10.015], [8.64, 5.703, 7.412], [2.275, 9.802, 8.952], [5.654, 4.928, 6.603], [6.681, 10.021, 8.712], [5.962, 0.952, 8.972], [0.701, 3.807, 11.762], [3.606, 6.53, 10.933], [1.705, 4.865, 9.132], [6.353, 4.644, 8.049], [8.553, 8.902, 7.294], [0.904, 2.252, 12.13], [1.719, 0.686, 8.393], [8.394, 0.797, 11.87], [5.677, 4.451, 13.68], [9.293, 10.024, 11.392], [4.572, 1.017, 9.81], [0.365, 10.313, 11.719], [2.967, 1.622, 5.824], [2.766, 3.223, 5.513], [8.082, 9.222, 8.792], [2.188, 3.916, 7.882], [7.392, 7.813, 9.366], [1.434, 0.967, 11.315], [8.873, 7.211, 5.265], [7.969, 4.474, 8.259], [9.904, 9.843, 5.253], [2.728, 4.519, 6.467], [9.648, 4.158, 12.219], [0.227, 0.651, 5.794], [0.451, 7.987, 6.635], [4.494, 1.259, 5.331], [7.352, 3.162, 11.965], [9.195, 9.791, 9.793], [8.394, 4.468, 9.81], [3.169, 8.493, 9.067], [1.329, 1.448, 9.757], [5.192, 6.599, 10.557], [8.563, 2.838, 5.871], [3.858, 2.962, 11.705], [8.208, 5.837, 5.842], [7.01, 1.773, 9.893], [2.876, 1.287, 7.418], [5.675, 1.126, 12.141], [8.455, 3.114, 7.485], [5.592, 3.574, 5.737], [1.511, 4.623, 12.855], [9.53, 8.482, 6.081], [0.432, 0.506, 7.41], [6.58, 5.996, 5.794], [1.726, 0.815, 5.132], [2.752, 7.83, 10.486], [4.114, 5.325, 6.728], [0.811, 6.047, 8.421], [7.326, 1.817, 5.456], [6.935, 5.447, 13.558], [6.271, 8.86, 11.456], [4.247, 1.457, 11.358], [5.948, 8.0, 10.146], [1.43, 6.865, 7.169], [7.082, 1.657, 11.509], [1.761, 5.754, 6.018], [8.23, 4.373, 11.396], [0.75, 4.104, 10.187], [8.563, 4.352, 5.186], [3.435, 6.339, 12.518], [5.712, 1.647, 7.57], [4.77, 8.63, 9.141], [5.797, 2.002, 5.999], [8.877, 8.89, 12.445], [2.737, 7.598, 7.799], [9.898, 2.016, 5.49], [8.098, 3.398, 20.665], [9.572, 10.397, 22.05], [4.191, 10.206, 16.683], [9.573, 3.397, 22.05], [1.734, 8.647, 20.947], [6.819, 8.673, 18.747], [0.367, 5.145, 22.417], [2.847, 6.897, 20.662], [9.454, 5.066, 18.615], [5.568, 6.899, 20.468], [8.426, 1.648, 22.478], [3.175, 5.147, 22.476], [8.096, 6.9, 20.666], [4.25, 8.724, 18.67], [2.865, 1.562, 17.039], [2.456, 5.042, 16.756], [0.367, 8.648, 22.42], [3.467, 4.857, 14.996], [5.567, 10.397, 20.469], [5.5, 10.391, 18.351], [3.945, 1.915, 15.284], [0.02, 6.91, 18.292], [0.321, 3.396, 20.462], [5.615, 1.647, 22.425], [2.849, 3.397, 20.662], [8.427, 8.649, 22.479], [4.321, 3.396, 22.052], [3.743, 6.475, 17.592], [6.984, 1.648, 20.954], [3.174, 1.648, 22.475], [1.665, 10.37, 16.873], [1.48, 8.598, 18.807], [6.986, 5.148, 20.952], [5.573, 9.313, 14.066], [5.416, 7.053, 18.394], [0.144, 10.437, 18.247], [0.318, 10.396, 20.463], [6.499, 5.225, 18.726], [0.319, 6.898, 20.463], [8.428, 5.15, 22.477], [8.285, 1.687, 16.258], [6.982, 8.649, 20.955], [1.736, 5.146, 20.947], [1.482, 1.634, 18.823], [9.909, 3.935, 14.605], [2.826, 8.552, 17.212], [8.933, 6.873, 16.898], [4.318, 10.397, 22.053], [1.392, 7.032, 16.747], [0.775, 5.167, 15.284], [1.484, 5.078, 18.681], [5.571, 3.222, 18.46], [1.735, 1.648, 20.946], [9.572, 6.898, 22.05], [9.498, 8.751, 18.407], [5.616, 5.146, 22.422], [4.076, 3.751, 17.246], [4.319, 6.896, 22.052], [5.57, 3.396, 20.468], [8.039, 8.72, 16.879], [8.108, 8.813, 14.81], [3.378, 7.826, 15.271], [3.174, 8.647, 22.474], [9.467, 1.64, 18.132], [0.366, 1.648, 22.418], [6.73, 1.606, 18.872], [1.525, 3.129, 16.774], [9.322, 3.612, 16.53], [0.139, 3.338, 18.312], [2.846, 10.398, 20.662], [8.095, 10.398, 20.666], [5.614, 8.647, 22.427], [4.258, 1.552, 18.476], [0.655, 8.365, 14.256], [5.157, 7.764, 14.985], [9.427, 10.297, 16.372], [9.54, 1.93, 14.674], [8.068, 5.108, 17.201], [6.191, 7.476, 16.533], [6.362, 6.935, 13.815], [7.075, 8.618, 13.113], [2.936, 0.539, 11.749], [6.763, 3.439, 16.852], [7.563, 5.667, 12.061], [5.388, 0.428, 15.133], [6.694, 1.889, 14.938], [6.817, 10.521, 16.747], [8.138, 4.975, 14.568], [1.755, 6.857, 14.418], [3.585, 4.434, 13.05], [5.241, 3.444, 15.407], [9.824, 9.691, 14.353]]}, "run_times": ["melt and quench of 2 cells with the learned potential PET-MAD, 64 runs (164 atoms): 4,152 to 5,146 s each on 4 vCPUs (AMD EPYC).", "r²SCAN relaxation, 127 runs (164 atoms): 97 to 1,127 s each on 16 vCPUs (AMD EPYC, Intel Xeon).", "HSE06 single point, 4 runs (164 atoms): 407 to 981 s each on 16 vCPUs (AMD EPYC, Intel Xeon)."]}